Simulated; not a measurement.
{"formula": "Ba6SnTe3I2", "space_group": "C2/m", "property": "Bader charges", "method": {"name": "r²SCAN+rVV10, with Bader's analysis of the density", "program": "our DFT code", "known_error": "In our tests on over 100 crystals, our DFT code's and VASP's mean charges of an element differed by 0.01 e in the median, and by about 0.3 e at most, in perchlorates, where our DFT code's match a calculation with all the electrons."}, "notes": ["A Bader charge is not an oxidation state: in a salt it's usually smaller, and in an alloy it also counts how the atoms share the space.", "Our own script averages the atoms' charges, and gives any maximum of the density on a bond between two like atoms of a non-metal or metalloid to those atoms.", "The values leave out spin–orbit coupling."], "caution": "The crystal's structure or ground state is in some doubt; see the notes after the results.", "structure": {"cell": {"a": 8.685, "b": 14.979, "c": 8.633, "beta": 109.33}, "sites": [["Ba", "4i", 0.2269, 0, 0.7412], ["Ba", "8j", 0.2427, 0.1575, 0.2555], ["Sn", "2a", 0, 0, 0], ["Te", "2d", 0, 0.5, 0.5], ["Te", "4h", 0, 0.1744, 0.5], ["I", "4g", 0, 0.3349, 0]], "relaxed_in": "r²SCAN+rVV10", "starting_structure": "a calculated one from the Alexandria database"}, "values": {"mean_charges_e": {"Ba": 1.35, "Sn": -2.11, "Te": -1.43, "I": -0.85}, "mean_basin_volumes_Å3": {"Ba": 30.9, "Sn": 64.1, "Te": 57.1, "I": 54.5}}, "ground_state": {"method": "r²SCAN+rVV10", "program": "our DFT code", "energy_above_hull_meV_per_atom": 4, "magnetic_order": "none"}, "notes_on_the_results": {"notes": ["The remaining notes are on the crystal's structure and ground state.", "In r²SCAN+rVV10, a gap as narrow as this crystal's is often half the real one, or less."]}, "run_times": {"this_property": ["Our DFT code, r²SCAN+rVV10 single point with Bader charges (12 atoms, 80 k-points): 18 s on 16 vCPUs (Intel Xeon)."]}}